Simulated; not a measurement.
{"material": "amorphous SiO₂/largely crystalline HfO₂ with an oxide layer of 75% La and 25% Tl", "family": "dipole layers between amorphous silica and largely crystalline hafnia", "design": {"dopant": "Tl", "codopant": "La", "share": 75}, "added_cations_1e14_per_cm2": {"La": 5.44, "Tl": 1.81}, "method": "Learned potentials made this structure. NEP89 quenched the two films, and PET-MAD relaxed them, and then, with every mass set to 25 u, melted the middle of the stack at 5000 K, held it at 3200 K for 4.5 ps, cooled it to 1400 K in 9 ps and then to 100 K, and relaxed it. r²SCAN at 500 eV (PAW, Γ point, dipole correction) then relaxed it for up to 12 steps, towards 0.12 eV/Å. Atoms tagged 0 stayed where the potentials put them, and those tagged 2 moved as one body. The undoped stacks' and crystalline oxides' values were calculated beforehand in the DFT code, with the same PAW files. A threshold shift is the vacuum step of a blank, which is the same stack with a layer of HfO₂, less this stack's.", "check_against_measurements": "This method missed its check: for six elements, differences between mean shifts were 0.32 V off, where 0.25 was allowed and predicting no change gives 0.44. That supports a large change's direction, and not its size. The other quantities are unchecked. No measured shift was compared for Tl.", "limits": "There is no silicon channel, gate metal or fixed charge, and the layer was put at the interface by hand. The potentials have no explicit long-range electrostatics. PET-MAD's energies favour large dipoles more than r²SCAN's do, so it probably exaggerates differences between layers. The slab's free faces can set its gap. The melt's height is fixed by an assumed volume for each oxide, which the added thickness mostly repeats.", "note": "This is one small glass. Its step scatters from glass to glass by 0.6 to 1.2 V, depending on the layer, so only the mean of many is a prediction. A state's shares are as the DFT code divides it among the atoms, and another division would give other shares.", "zero_of_the_shifts": "The blank only adds HfO₂ to HfO₂, which should shift nothing, yet its vacuum step lies 0.26 ± 0.05 V from that of the stack with no layer, for an unknown cause. So the zero of these shifts is unsure by about that much, and those from the blank were mostly more negative than the measured ones.", "threshold_shift_of_all_cells_V": {"mean": -0.825, "standard_error": 0.069, "cells": 127, "mean_from_the_stack_with_no_layer": -0.556}, "r2SCAN": {"vacuum_step_hafnia_less_silica_eV": -0.656, "slab_gap_eV": 3.697, "highest_filled_state_shares": {"O": 0.71, "Si": 0.01, "Hf": 0.04, "Tl": 0.23, "La": 0.01}, "lowest_empty_state_shares": {"O": 0.32, "Si": 0.03, "Hf": 0.0, "Tl": 0.42, "La": 0.23}, "threshold_shift_V": -0.634, "largest_force_left_eV_per_angstrom": 0.093, "dopants": {"La": {"effective_coordination_number": 4.74, "oxygen_bond_angstrom": 2.387, "share_of_its_oxygens_on_Si": 0.36, "share_of_its_oxygens_on_Hf": 0.64}, "Tl": {"effective_coordination_number": 4.11, "oxygen_bond_angstrom": 2.653, "share_of_its_oxygens_on_Si": 0.5, "share_of_its_oxygens_on_Hf": 0.5}}, "Si_O_Si_bridges": 43, "oxygens_on_one_Si": 11, "O_O_bonds": 0}, "structure_from_the_learned_potentials": {"cell_angstrom": [10.5, 10.5, 29.0], "elements": "O O O Si O Si Si Si Si O O O Si O O Si O O Si O Si O O Si O Si O Si O Si O O O O O Si O O Si O Si O O O O O O Si O O O O O O O Si O Si Si Si Si O Si O O O O O Si O O O O Hf O Hf Hf O O O O O O O O O Hf Hf O O O Hf O Hf O O O O Hf O Hf O O O Hf O Hf Hf O O O O Hf Hf Hf O Hf Hf O Hf O O O Hf Hf Hf O O O Hf O Hf O O O O O O O O Hf O O O O O Tl O La O La La O La O Tl O O O La O La", "tags": "101001111001011111000011000010001111110101010010000100011110101101010100221221221222211121211122222122112111212212211112111122121221112121111222111111111111111111", "positions_angstrom": [[2.355, 4.615, 13.324], [8.64, 5.703, 7.35], [2.408, 9.835, 8.827], [5.654, 4.928, 6.54], [6.681, 10.021, 8.649], [5.998, 0.975, 8.974], [0.196, 6.438, 16.625], [1.107, 3.641, 12.979], [1.403, 4.719, 9.08], [6.353, 4.644, 7.986], [8.553, 8.902, 7.231], [1.559, 2.378, 12.075], [1.719, 0.686, 8.331], [8.013, 0.661, 11.9], [8.942, 6.103, 11.343], [9.121, 10.144, 11.286], [4.998, 9.539, 11.94], [0.088, 0.152, 11.73], [2.967, 1.622, 5.762], [2.766, 3.223, 5.451], [8.082, 9.222, 8.729], [2.188, 3.916, 7.82], [7.904, 7.785, 9.47], [1.371, 1.02, 11.231], [8.873, 7.211, 5.203], [7.969, 4.474, 8.197], [9.904, 9.843, 5.191], [2.728, 4.519, 6.404], [6.808, 6.792, 18.113], [0.227, 0.651, 5.732], [0.451, 7.987, 6.572], [4.494, 1.259, 5.268], [8.999, 2.986, 11.454], [9.087, 10.108, 9.654], [8.092, 4.532, 9.766], [2.747, 8.329, 9.221], [1.288, 1.477, 9.668], [6.408, 7.31, 11.504], [8.563, 2.838, 5.809], [2.644, 0.056, 11.471], [8.208, 5.837, 5.779], [6.916, 1.962, 9.917], [2.876, 1.287, 7.356], [4.682, 0.733, 9.897], [8.455, 3.114, 7.422], [5.592, 3.574, 5.675], [2.389, 5.049, 10.318], [9.53, 8.482, 6.018], [0.432, 0.506, 7.347], [6.58, 5.996, 5.732], [1.726, 0.815, 5.069], [1.669, 7.86, 10.301], [4.114, 5.325, 6.666], [0.811, 6.047, 8.358], [7.326, 1.817, 5.393], [7.996, 7.391, 11.047], [1.165, 6.897, 17.944], [4.24, 0.413, 11.463], [4.883, 7.991, 11.478], [1.43, 6.865, 7.106], [7.583, 2.178, 11.405], [1.761, 5.754, 5.955], [9.418, 4.483, 10.845], [0.039, 4.108, 9.686], [8.563, 4.352, 5.123], [3.929, 7.027, 12.359], [5.712, 1.647, 7.507], [4.259, 8.063, 9.904], [5.797, 2.002, 5.936], [8.777, 8.635, 11.809], [2.737, 7.598, 7.737], [9.898, 2.016, 5.428], [8.235, 3.089, 22.117], [9.709, 10.088, 23.502], [6.976, 8.335, 20.223], [9.711, 3.088, 23.502], [1.872, 8.338, 22.399], [1.65, 8.292, 20.245], [0.505, 4.836, 23.869], [2.985, 6.588, 22.114], [4.873, 4.409, 14.686], [5.706, 6.59, 21.92], [8.564, 1.34, 23.93], [3.312, 4.838, 23.928], [8.233, 6.592, 22.118], [3.413, 8.36, 16.554], [1.108, 3.12, 16.331], [0.296, 6.624, 19.804], [0.504, 8.339, 23.872], [5.843, 4.342, 17.891], [5.704, 10.089, 21.921], [5.718, 9.959, 19.804], [1.453, 3.03, 18.401], [8.153, 8.374, 18.225], [0.458, 3.088, 21.914], [5.753, 1.338, 23.877], [2.987, 3.089, 22.113], [8.564, 8.341, 23.931], [4.458, 3.087, 23.504], [4.478, 8.242, 19.889], [7.122, 1.34, 22.406], [3.311, 1.339, 23.927], [4.46, 4.752, 20.193], [6.502, 1.342, 20.265], [7.123, 4.84, 22.404], [1.611, 1.148, 20.257], [5.51, 6.489, 19.73], [0.309, 10.026, 19.822], [0.456, 10.087, 21.915], [6.985, 4.931, 20.299], [0.456, 6.589, 21.915], [8.565, 4.841, 23.929], [2.999, 8.395, 18.455], [7.12, 8.34, 22.407], [1.874, 4.837, 22.399], [9.126, 9.742, 17.065], [3.027, 4.524, 18.804], [2.624, 1.23, 18.427], [1.492, 9.965, 18.18], [4.456, 10.088, 23.505], [4.05, 10.339, 18.686], [9.422, 5.345, 19.186], [1.592, 5.015, 20.195], [7.835, 5.017, 17.714], [1.873, 1.339, 22.398], [9.709, 6.589, 23.502], [2.598, 1.669, 16.447], [5.753, 4.838, 23.874], [3.792, 6.388, 18.346], [4.456, 6.587, 23.504], [5.708, 3.088, 21.92], [8.32, 1.041, 17.517], [9.171, 6.948, 16.993], [6.907, 10.032, 18.188], [3.311, 8.338, 23.926], [0.052, 4.819, 16.634], [0.504, 1.34, 23.869], [7.116, 1.68, 16.013], [2.871, 4.378, 16.711], [7.902, 3.015, 18.55], [5.958, 3.267, 19.714], [2.984, 10.089, 22.114], [8.233, 10.09, 22.118], [5.752, 8.338, 23.879], [7.768, 4.542, 15.836], [0.088, 4.647, 12.183], [4.746, 5.478, 9.729], [0.44, 3.067, 14.333], [1.54, 6.637, 12.082], [9.883, 2.047, 16.614], [10.04, 3.111, 19.744], [3.447, 6.344, 15.652], [6.783, 2.966, 12.558], [4.998, 2.86, 16.268], [4.455, 1.651, 12.425], [0.745, 9.755, 15.625], [9.613, 8.33, 19.604], [1.022, 6.916, 15.312], [9.418, 0.849, 19.35], [4.572, 3.893, 12.588], [4.112, 2.635, 18.764], [8.431, 2.95, 14.572]]}, "structure_after_r2SCAN": {"cell_angstrom": [10.5, 10.5, 29.0], "elements": "O O O Si O Si Si Si Si O O O Si O O Si O O Si O Si O O Si O Si O Si O Si O O O O O Si O O Si O Si O O O O O O Si O O O O O O O Si O Si Si Si Si O Si O O O O O Si O O O O Hf O Hf Hf O O O O O O O O O Hf Hf O O O Hf O Hf O O O O Hf O Hf O O O Hf O Hf Hf O O O O Hf Hf Hf O Hf Hf O Hf O O O Hf Hf Hf O O O Hf O Hf O O O O O O O O Hf O O O O O Tl O La O La La O La O Tl O O O La O La", "tags": "101001111001011111000011000010001111110101010010000100011110101101010100221221221222211121211122222122112111212212211112111122121221112121111222111111111111111111", "positions_angstrom": [[2.333, 4.589, 13.269], [8.64, 5.703, 7.35], [2.423, 9.843, 8.827], [5.654, 4.928, 6.54], [6.681, 10.021, 8.649], [6.044, 0.988, 8.965], [0.1, 6.042, 16.191], [1.125, 3.613, 12.824], [1.398, 4.714, 9.075], [6.353, 4.644, 7.986], [8.553, 8.902, 7.231], [1.767, 2.448, 11.889], [1.719, 0.686, 8.331], [8.051, 0.692, 11.81], [8.955, 6.122, 11.328], [9.173, 10.156, 11.242], [5.044, 9.496, 11.983], [0.129, 0.209, 11.709], [2.967, 1.622, 5.762], [2.766, 3.223, 5.451], [8.082, 9.222, 8.729], [2.188, 3.916, 7.82], [7.899, 7.797, 9.477], [1.442, 1.025, 11.19], [8.873, 7.211, 5.203], [7.969, 4.474, 8.197], [9.904, 9.843, 5.191], [2.728, 4.519, 6.404], [6.695, 6.36, 17.694], [0.227, 0.651, 5.732], [0.451, 7.987, 6.572], [4.494, 1.259, 5.268], [9.029, 3.005, 11.428], [9.132, 10.095, 9.616], [8.082, 4.552, 9.765], [2.736, 8.331, 9.237], [1.276, 1.48, 9.642], [6.419, 7.311, 11.506], [8.563, 2.838, 5.809], [2.705, 0.056, 11.432], [8.208, 5.837, 5.779], [7.118, 1.961, 9.701], [2.876, 1.287, 7.356], [4.831, 0.878, 10.071], [8.455, 3.114, 7.422], [5.592, 3.574, 5.675], [2.385, 5.014, 10.31], [9.53, 8.482, 6.018], [0.432, 0.506, 7.347], [6.58, 5.996, 5.732], [1.726, 0.815, 5.069], [1.661, 7.855, 10.312], [4.114, 5.325, 6.666], [0.811, 6.047, 8.358], [7.326, 1.817, 5.393], [8.002, 7.408, 11.053], [1.076, 6.489, 17.503], [4.302, 0.386, 11.591], [4.884, 7.963, 11.497], [1.43, 6.865, 7.106], [7.637, 2.189, 11.22], [1.761, 5.754, 5.955], [9.428, 4.514, 10.81], [0.011, 4.104, 9.624], [8.563, 4.352, 5.123], [3.906, 7.01, 12.355], [5.712, 1.647, 7.507], [4.256, 8.101, 9.923], [5.797, 2.002, 5.936], [8.808, 8.662, 11.793], [2.737, 7.598, 7.737], [9.898, 2.016, 5.428], [8.147, 2.641, 21.683], [9.621, 9.64, 23.067], [6.905, 7.897, 19.79], [9.623, 2.64, 23.067], [1.784, 7.89, 21.964], [1.565, 7.852, 19.816], [0.417, 4.388, 23.435], [2.897, 6.14, 21.68], [4.858, 4.148, 14.356], [5.618, 6.142, 21.486], [8.476, 0.891, 23.496], [3.225, 4.39, 23.494], [8.145, 6.143, 21.684], [3.312, 7.978, 16.161], [1.044, 2.694, 15.975], [0.219, 6.184, 19.368], [0.416, 7.891, 23.438], [5.744, 3.867, 17.449], [5.617, 9.64, 21.486], [5.643, 9.509, 19.375], [1.382, 2.583, 18.013], [8.071, 7.934, 17.795], [0.37, 2.639, 21.479], [5.665, 0.89, 23.443], [2.899, 2.64, 21.679], [8.476, 7.892, 23.496], [4.371, 2.639, 23.07], [4.404, 7.8, 19.48], [7.034, 0.891, 21.971], [3.224, 0.891, 23.493], [4.381, 4.3, 19.774], [6.423, 0.888, 19.829], [7.036, 4.391, 21.97], [1.528, 0.694, 19.831], [5.413, 6.049, 19.316], [0.217, 9.583, 19.392], [0.368, 9.639, 21.48], [6.898, 4.491, 19.848], [0.368, 6.141, 21.481], [8.477, 4.393, 23.495], [2.915, 7.971, 18.055], [7.032, 7.892, 21.973], [1.786, 4.388, 21.964], [9.07, 9.317, 16.665], [2.962, 4.07, 18.39], [2.556, 0.777, 18.022], [1.401, 9.532, 17.751], [4.368, 9.64, 23.07], [3.968, 9.891, 18.286], [9.34, 4.914, 18.76], [1.514, 4.584, 19.761], [7.722, 4.594, 17.336], [1.785, 0.891, 21.963], [9.621, 6.141, 23.067], [2.51, 1.22, 16.038], [5.665, 4.39, 23.44], [3.698, 5.95, 17.935], [4.368, 6.139, 23.07], [5.62, 2.639, 21.485], [8.221, 0.602, 17.119], [9.074, 6.523, 16.575], [6.82, 9.589, 17.75], [3.223, 7.89, 23.492], [0.019, 4.421, 16.213], [0.416, 0.891, 23.435], [7.023, 1.276, 15.636], [2.804, 3.914, 16.306], [7.816, 2.573, 18.143], [5.873, 2.806, 19.274], [2.896, 9.64, 21.68], [8.145, 9.641, 21.683], [5.664, 7.89, 23.445], [7.711, 4.19, 15.45], [0.121, 4.658, 12.084], [4.664, 5.588, 9.613], [0.402, 2.798, 13.997], [1.469, 6.694, 12.181], [9.804, 1.619, 16.221], [9.951, 2.671, 19.326], [3.452, 5.932, 15.322], [6.673, 2.918, 12.247], [4.874, 2.389, 15.771], [4.438, 1.481, 12.736], [0.687, 9.374, 15.248], [9.535, 7.886, 19.17], [0.86, 6.59, 14.86], [9.329, 0.412, 18.946], [4.443, 3.712, 12.3], [4.04, 2.171, 18.352], [8.402, 2.58, 14.26]]}, "run_times": ["melt and quench of 2 cells with the learned potential PET-MAD, 64 runs (162 atoms): 4,202 to 8,250 s each on 4 vCPUs (AMD EPYC).", "r²SCAN relaxation, 127 runs (162 atoms): 141 to 1,299 s each on 16 vCPUs (AMD EPYC, Intel Xeon).", "HSE06 single point, 4 runs (162 atoms): 503 to 770 s each on 16 vCPUs (AMD EPYC, Intel Xeon)."]}